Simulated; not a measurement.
{"fragment": "Co(CH3CH(CH2)NC(CH3)NCH(CH3)CH3)", "formula": "CoC8H16N2", "face": "CoSi(100)", "about": "Part of a network of reactions for the thermal atomic layer deposition of CoSi on itself. The slab was cut from the crystal at rev-vdW-DF2's lattice (a = 4.419 Å), and is 7.5 Å thick, with its lowest 50% of atoms held and Co and Si outermost. In rev-vdW-DF2 it had the lowest surface energy, by only 1 to 3%, of 29 endings of 6 low-index faces that aren't polar, each in its smallest cell, at chemical potentials midway between those of the film's equilibria with its two neighbouring solids. In rev-vdW-DF2's tests of this slab with Cl, CO and an adatom, a finer k-mesh than the energies' moved an energy of adsorption by up to 0.008 eV (0.5%), a wider cell (where the site was the same) by 0.005 eV (0.3%), and more held layers by 0.01 eV (0.7%), where the percentages are of those energies' mean size. The clean slab has no moment in rev-vdW-DF2, but r²SCAN+rVV10 has a magnetic state that is 20 meV an atom lower, which isn't used.", "method": "Plane-wave PAW DFT. rev-vdW-DF2 made the structures and vibrations, from starts that learned potentials proposed, and r²SCAN+rVV10, optB88-vdW and RPBE are single points on those structures. optB88-vdW is close kin to rev-vdW-DF2, so their agreement shows little, and RPBE has no dispersion, so it binds large fragments too weakly. A star marks what is adsorbed. Each fragment is alone in its cell on a clean face, where a film that grows is crowded and rough. Energies are electronic, with no zero-point energy unless they say so. The slab is Co64Si64, with its lowest 64 atoms held, in a cell of 1.56 nm² by 25 Å, with a dipole correction. Its k-mesh is 2×2 shifted for structures and 2×2 shifted for energies, which are extrapolated from a Gaussian smearing of 0.2 eV. Each energy had a search for lower electronic states. rev-vdW-DF2's also tested for a magnet, and the other methods have spin only where it found one. Free molecules and solids were relaxed in rev-vdW-DF2 too, in cells and meshes of their own, and each method has one cutoff for them and the slab. Atoms count as bonded within 1.22 times the sum of their covalent radii plus 0.1 Å, and hollows of different stacking aren't told apart. Wavenumbers are with the slab held still, so by the reduced mass the stretch of a bond to one of its atoms is too low, by up to about half where that atom is much the lighter.", "search": "The learned potential PET-MAD relaxed 112 starts, which were made by docking it at random sites. It then tried 96 changes to the lowest. Another learned potential relaxed 144 more starts. DFT relaxed 4 of the proposed structures.", "known_errors": ["Against 9 binding energies of H, O and small molecules on Ru, Rh and Ir, derived from measurements, the mean absolute error was 0.33 eV (29% of the mean size) in rev-vdW-DF2, 0.49 (43%) in r²SCAN+rVV10, 0.33 (29%) in optB88-vdW and 0.29 (25%) in RPBE. In rev-vdW-DF2, all of them were too strong. RPBE's error is mostly that of NH₃ and two alkanes, which it binds too weakly or not at all. In rev-vdW-DF2, 7 differences between them of over 0.2 eV (0.61 on average) were 25% off, and 100% had the right sign. So rev-vdW-DF2 missed our pass mark (0.2 eV and 25%, with differences under 50% off and 85% right in sign). Trends between faces are barely tested. No measured case had a halogen, a precursor or a large ligand, or was on Mo or a compound.", "In all 26 whole reactions that were checked against tabulated enthalpies (of metal halides, carbonyls and RuO₄), all four methods put the way from the gaseous precursor to the film too far uphill, by a mean 1.6 to 1.9 eV a molecule (47% to 57% of the mean size). Their spread doesn't show this error, and how it's shared among the steps is unknown.", "A random 75 early fragments were searched again, about three times as hard and from another seed. In rev-vdW-DF2 that found a state over 0.1 eV lower (3% of a mean formation energy) in 6 of them, by at most 0.8 eV. The larger ones among them had had about 50 to 65 starts on PET-MAD, where later ones have 112."], "first_starts_that_became_something_else_on_PET-MAD": {"Co(CH3CH(CH3)NC(CH3)NC(CH2)CH3)* + H*": 2, "Co(cyclo[CH(CH3)CH2N(C(CH3)(NCH(CH3)2))])*": 2, "CoH(CH3CH(CH3)NC(CH3)NC(CH2)CH3)*": 1, "Co(cyclo[C(CH3)(NCH(CH3)2)CH2CH(CH3)N])*": 1, "others": 1}, "formation_energy_eV": {"reaction": "Co(solid) + 8 CH4(g) + 2 NH3(g) → Co(CH3CH(CH2)NC(CH3)NCH(CH3)CH3)* + 11 H2(g)", "rev-vdW-DF2": 5.68, "r²SCAN+rVV10": 6.6, "optB88-vdW": 5.52, "RPBE": 9.0, "range": "3.48 eV, 52% of their mean size (1.08 eV without RPBE)", "signs": "agree"}, "in_rev-vdW-DF2": {"bonded": "Co to 3 Co and 2 Si; C to 1 Si; N to 1 Co", "bonds_to_the_slab_Å": {"Co1–Si(s)": [2.2, 2.23], "Co1–Co(s)": [2.55, 2.61, 2.69], "C2–Si(s)": [1.92], "N11–Co(s)": [1.93]}, "own_bonds_Å": {"C2–C5": 1.53, "C5–C7": 1.53, "Co1–N11": 1.96, "C5–N11": 1.51, "Co1–C12": 2.08, "N11–C12": 1.43, "C12–C13": 1.49, "Co1–N17": 1.91, "C12–N17": 1.33, "N17–C18": 1.46, "C18–C20": 1.53, "C18–C24": 1.53}, "bader_charge_e": -0.91, "bader_charges_e": {"Co1": 0.1, "C2": -0.61, "C5": 0.32, "C7": 0.02, "N11": -0.99, "C12": 0.79, "C13": 0.01, "N17": -1.07, "C18": 0.36, "C20": 0.03, "C24": 0.01}, "work_function_eV": {"clean": 4.79, "with_it": 3.95}, "d_band_centre_of_the_bonded_atoms_when_clean_eV": -1.15, "moment_of_the_cell_μB": 0.01, "largest_move_of_a_slab_atom_Å": 0.21, "poses_and_their_eV_above_it_on_the_structures_mesh": [["Co to 3 Co and 2 Si; C to 1 Si; N to 1 Co", 0.0], ["Co to 3 Co and 2 Si; C to 1 Si; N to 1 Co", 0.18], ["Co to 2 Co and 2 Si; C to 1 Si", 0.48]], "structure_Å": "Co1 0.00 0.00 1.15; C2 -3.23 -1.05 2.00; H3 -3.38 0.03 2.19; H4 -4.16 -1.57 2.29; C5 -2.03 -1.57 2.78; H6 -1.80 -0.88 3.61; C7 -2.28 -2.97 3.34; H8 -1.40 -3.35 3.88; H9 -3.13 -2.95 4.04; H10 -2.52 -3.67 2.52; N11 -0.78 -1.61 1.94; C12 0.42 -1.38 2.66; C13 1.41 -2.45 2.97; H14 2.26 -2.44 2.27; H15 0.94 -3.44 2.90; H16 1.81 -2.31 3.99; N17 0.51 -0.09 2.99; C18 1.56 0.51 3.81; H19 1.68 -0.13 4.71; C20 1.08 1.89 4.25; H21 1.81 2.36 4.92; H22 0.95 2.53 3.37; H23 0.11 1.82 4.77; C24 2.91 0.61 3.10; H25 3.33 -0.37 2.83; H26 3.64 1.14 3.73; H27 2.79 1.21 2.17; Co(s) -1.49 0.23 -0.91; Si(s) 0.73 -0.72 -0.79; Si(s) 0.13 1.96 0.10; Co(s) 2.28 0.85 0.00; Co(s) -0.74 -2.28 0.13; Si(s) -2.96 -1.26 0.10"}, "notes_on_the_results": {"doubts": ["It has a moment, but r²SCAN+rVV10 would make the whole slab a magnet. So that method ran without spin, and its energy includes rev-vdW-DF2's change with spin, of -0.00 eV."]}, "run_times": ["a search for a fragment's poses with the learned potential PET-MAD (155 atoms): 1,420 s on 16 vCPUs (AMD EPYC).", "relaxations with a learned potential, and not DFT (155 atoms): 31 s on one shared H100.", "rev-vdW-DF2 relaxation of a slab, 5 runs (128 to 155 atoms): 64 to 3,798 s each on 16 vCPUs (AMD EPYC, Intel Xeon).", "rev-vdW-DF2 single point on a slab, with a search for lower electronic states, 4 runs (128 to 155 atoms): 55 to 1,925 s each on 16 vCPUs (AMD EPYC).", "r²SCAN+rVV10 single point on a slab, with a search for lower electronic states, 2 runs (128 to 155 atoms): 196 to 409 s each on 16 vCPUs (AMD EPYC, Intel Xeon).", "optB88-vdW single point on a slab, with a search for lower electronic states, 2 runs (128 to 155 atoms): 63 to 808 s each on 16 vCPUs (AMD EPYC).", "RPBE single point on a slab, with a search for lower electronic states, 2 runs (128 to 155 atoms): 44 to 1,018 s each on 16 vCPUs (AMD EPYC).", "rev-vdW-DF2 force constants of an adsorbate by finite differences in the DFT code, 5 runs (155 atoms): 1,483 to 3,704 s each on 16 vCPUs (AMD EPYC, Intel Xeon)."]}